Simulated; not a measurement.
{"formula": "NaInSn", "space_group": "P6_3mc", "property": "relaxed structure and formation energy", "method": {"name": "r²SCAN", "program": "dft", "known_error": "On alloys and other crystals with few anions or none in our tests, it missed measured formation enthalpies by 0.05 eV per atom and volumes by 1.5% on average. Its competing phases and elements may have used any of our builds. Put on one zero, their energies agreed within 0.13 meV per atom in nine of ten, but about one magnetic run in fifty ended in another state."}, "notes": ["A learned potential took the relaxation's first steps, and DFT finished it. No distortion of lower symmetry was looked for, except any that an order of spins or orbitals brings, so the crystal may be unstable against one.", "The values with spin–orbit coupling rest on a further run, with no atom moved. All the others leave it out.", "The hull is built from a list of measured and predicted phases of these elements, in the same method. Most of those were relaxed by a learned potential and then loosely by DFT, which in a few left the potential's cell as it was.", "The states at the Fermi level are averaged over about 0.1 eV.", "The formation energy is relative to bcc Na, tetragonal In and grey Sn.", "Our list of phases has no other structure of this formula, so none was compared.", "r²SCAN puts grey tin, the reference for Sn, about 0.1 eV per atom too far below white tin, the metal (against the real difference in Mehl et al., arXiv:2010.07168). So a metal's formation energy can be about 0.1 eV too high for each Sn atom, as our fit to measured intermetallics also finds, with a wide scatter. That changes its energy above the hull only where elemental Sn is a competing phase."], "values": {"formation_energy_eV_per_atom": -0.288, "energy_above_hull_meV_per_atom": 0, "cohesive_energy_eV_per_atom": 2.53, "band_gap_eV": 0.0, "states_at_fermi_level_per_eV_per_atom": 0.07, "unenhanced_sommerfeld_coefficient_mJ_per_K2_per_mol_of_atoms": 0.17, "density_g_per_cm3": 5.29, "volume_Å3_per_atom": 26.82, "magnetic_order": "none", "formation_energy_with_spin_orbit_eV_per_atom": -0.291, "band_gap_with_spin_orbit_eV": 0.0, "states_at_fermi_level_with_spin_orbit_per_eV_per_atom": 0.09, "dimensions_of_bonding": 3, "is_polar": true, "nearest_neighbours_Å": {"In–Sn": 2.94, "Na–In": 3.19}, "neighbours": {"Na": "6 In (3 at 3.19 and 3 at 3.70 Å), 6 Sn (3 at 3.20 and 3 at 3.69 Å) and 2 Na at 3.92 Å", "In": "4 Sn (3 at 2.94 and 1 at 3.04 Å) and 6 Na (3 at 3.19 and 3 at 3.70 Å)", "Sn": "4 In (3 at 2.94 and 1 at 3.04 Å) and 6 Na (3 at 3.20 and 3 at 3.69 Å)"}, "lowest_mixture_of_other_formulas": [{"formula": "NaInSn2", "space_group": "P2_12_12_1", "share_of_atoms": 0.444, "formation_energy_eV_per_atom": -0.214, "structure_is_from": "the Materials Project"}, {"formula": "NaIn2", "space_group": "Imma", "share_of_atoms": 0.333, "formation_energy_eV_per_atom": -0.238, "structure_is_from": "Alexandria"}, {"formula": "NaSn", "space_group": "I4_1/a", "share_of_atoms": 0.222, "formation_energy_eV_per_atom": -0.272, "structure_is_from": "our own calculations"}], "energy_above_that_mixture_meV_per_atom": -53}, "structure": {"cell": {"a": 4.87, "c": 7.835}, "sites": [["Na", "2a", 0, 0, 0], ["In", "2b", "1/3", "2/3", 0.1933], ["Sn", "2b", "1/3", "2/3", 0.805]], "relaxed_in": "r²SCAN", "before_relaxation": {"source": "a calculated one from the Alexandria database", "space_group": "P6_3mc", "cell": {"a": 4.924, "c": 7.902}, "sites": [["Na", "2a", 0, 0, 0], ["In", "2b", "1/3", "2/3", 0.1936], ["Sn", "2b", "1/3", "2/3", 0.8044]]}}, "notes_on_the_results": {"notes": ["The NaSn in the mixture lies 9 meV per atom below a measured form, which is in space group I4_1/acd (COD 8101628).", "The relaxed crystal is itself among the listed phases, one from OQMD.", "No moments survive from a start with parallel spins.", "It has no gap, as the valence and conduction bands overlap, by at least 0.35 eV.", "With spin–orbit coupling it has no gap, as the valence and conduction bands overlap by at least 0.21 eV. Without it there is none, as they overlap by at least 0.35 eV. The two overlaps come from different k-points, so a change in them needn't all be the coupling's."]}, "run_times": {"relaxation_and_ground_state": ["The learned potential PET-MAD, first guess at the structure, which DFT may not use (6 atoms): 15 s on 4 vCPUs (Intel Xeon).", "r²SCAN single point, 4 runs (6 atoms): from 10 s (75 k-points, spin-polarised) to 21 s (700 k-points) on 4 vCPUs (Intel Xeon), summing to 56 s.", "r²SCAN relaxation (6 atoms, 320 k-points, 5 steps): 18 s on 4 vCPUs (Intel Xeon).", "r²SCAN single point with band energies, 3 runs (6 atoms, 320 k-points): from 15 s (bands at 14 k-points) to 25 s (bands at 138 k-points) on 4 vCPUs (Intel Xeon), summing to 55 s.", "r²SCAN single point with band energies (6 atoms, 320 k-points, bands at 358 k-points): 20 s on 16 vCPUs (Intel Xeon).", "r²SCAN single point with density of states (6 atoms, 144 k-points, 1,152-point k-mesh for the density of states): 17 s on 4 vCPUs (Intel Xeon).", "r²SCAN+SOC single point with density of states (6 atoms, 144 k-points, 1,152-point k-mesh for the density of states): 39 s on 16 vCPUs (Intel Xeon).", "r²SCAN+SOC single point with band energies (6 atoms, 144 k-points, bands at 10 k-points): 27 s on 4 vCPUs (Intel Xeon).", "Together these used 28 vCPU-minutes."]}}